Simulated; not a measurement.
{"formula": "ScNbZn6", "space_group": "P4/mmm", "property": "plasma frequency and Fermi velocity", "method": {"name": "r²SCAN", "program": "The DFT code and BoltzTraP2 26.3.1", "known_error": "In our tests on 28 metals, its plasma frequencies missed the measured ones by 13% in the median and were mostly too high, most of all in the magnets Fe and FeSn, at 1.7 and 2.6 times the measured."}, "notes": ["BoltzTraP2 interpolated the bands from 400 irreducible k-points. The sums over the Fermi surface are at 300 K, without spin–orbit coupling. The plasma frequency is Drude's, unscreened. All electrons are taken to have one mean free path λ, which isn't calculated. Correlations that make electrons heavier are left out."], "values": {"plasma_frequency_eV": 3.65, "rms_fermi_velocity_1e5_m_per_s": 3.99, "resistivity_times_mean_free_path_1e-16_ohm_m2": 15.9, "lowest_plasma_frequency_eV": 2.32, "highest_plasma_frequency_eV": 4.15, "resistivity_times_mean_free_path_along_best_axis_1e-16_ohm_m2": 12.5, "resistivity_times_mean_free_path_along_worst_axis_1e-16_ohm_m2": 34.9}, "structure": {"cell": {"a": 3.962, "c": 7.936}, "sites": [["Sc", "1a", 0, 0, 0], ["Nb", "1b", 0, 0, 0.5], ["Zn", "1c", 0.5, 0.5, 0], ["Zn", "1d", 0.5, 0.5, 0.5], ["Zn", "4i", 0, 0.5, 0.2578]], "relaxed_in": "r²SCAN", "starting_structure": "a calculated one from the Alexandria database"}, "ground_state": {"method": "r²SCAN", "program": "dft", "energy_above_hull_meV_per_atom": 58, "magnetic_order": "none"}, "notes_on_the_results": {"notes": ["The plasma frequency is 4.15 eV in the ab plane and 2.32 along c, with a root mean square of 3.65. On their own k-mesh, these sums have 0.50 states per eV and atom at the Fermi level.", "The resistivity times λ is 12.5 × 10⁻¹⁶ Ω m² in the ab plane and 34.9 along c, with a harmonic mean of 15.9."]}, "run_times": {"this_property": ["r²SCAN single point with band energies, 2 runs (8 atoms, 384 k-points): 16 s (bands at 72 k-points) and 18 s (bands at 165 k-points) on 4 vCPUs (AMD EPYC).", "r²SCAN single point with band energies, 3 runs (8 atoms, 384 k-points): from 7 s (bands at 400 k-points) to 9 s (bands at 320 k-points) on 16 vCPUs (AMD EPYC), summing to 24 s.", "BoltzTraP2, band interpolation and Boltzmann transport, 3 runs (8 atoms, 7 bands): from 4 s (72 irreducible k-points) to 5 s (400 irreducible k-points) on 4 vCPUs (AMD EPYC), summing to 14 s.", "Together these used 9.6 vCPU-minutes."]}}